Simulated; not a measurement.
{"reaction": "MoBr3 → MoBr2 + Br", "what": "Loss of Br from molybdenum tribromide as a radical, in the gas", "about": "Each species is calculated as one uncharged molecule in vacuum, in its lowest form found, whatever its form in a real solid, liquid or vapour. Molecules are chosen to fill series, and some have never been made.", "series": ["Loss of Br from MBr3 as a radical, in the gas", "Loss of X from MoX3 as a radical, in the gas", "Loss of Br from MoBrₙ as a radical, in the gas"], "method": {"program": "The DFT code, in Gaussian basis sets, with all electrons and scalar relativity (X2C).", "structures": "Shapes, conformers and spins were searched with the learned potential OrbMol-v2. The lowest few of each spin were then relaxed in PBE0-D3(BJ), which also gave the harmonic vibrations. That used x2c-TZVPPall on C and H, and the energies' basis on other atoms.", "energies": "Single points on those structures, each with a search for lower electronic states, in x2c-TZVPPall (quadruple zeta from K on) with added diffuse functions, and with no counterpoise correction. Open shells are unrestricted, and so is a singlet where that lowers it. Each species has the spin that is lowest in ωB97M-V, which is the main method. ωB97M(2) is a double hybrid. Its second-order term can fail badly for a partly filled d shell, above all in the first row.", "CCSD(T)": "On restricted Hartree–Fock orbitals, in x2c-TZVPPall, plus MP2's change on going to x2c-QZVPPall with added diffuse functions. Hf to Hg instead have cc-pwCVTZ-PP and cc-pwCVQZ-PP, with core potentials. The valence is correlated, with any shells just under it, and the rest is frozen. It isn't extrapolated to a complete basis.", "thermal_terms": "An ideal gas at 1 bar, of rigid rotors with PBE0-D3(BJ)'s unscaled harmonic vibrations. The entropy of modes under about 100 cm⁻¹ is damped by Grimme's formula. Only one conformer counts, so entropies and free energies of floppy molecules are rough. All the methods share these terms, and the spin–orbit shift.", "charges_and_bond_orders": "Intrinsic charges and spin populations come from the DFT code's own form of intrinsic atomic orbitals, and bond orders are Wiberg–Mayer indices in similar orbitals.", "spin_orbit_coupling": "Its shift is that of self-consistent two-component PBE0, in a triple-zeta basis with spin–orbit core potentials on heavy atoms. A light degenerate radical has its first-order lowering instead, and a free F, Cl or Br atom has its hydride's shift plus that lowering (an atom's from the DFT code's built-in PBE atom)."}, "check_against_measurements": "On 30 measured transition metals' bond enthalpies (nearly all to F, Cl or methyl, and none of them to Zr or Hf), ωB97M-V is off by a mean of 18 kJ/mol (4.8%), and passes the marks that were set beforehand. Its changes between like molecules are 23% off, and 47 of the 49 clear ones have the right sign. The other methods' mean errors are PBE0-D3(BJ) 3.7%, r²SCAN-D4 6.2%, ωB97M(2) 5.3%, CCSD(T) 3.8% on 25. CCSD(T)'s leaves out 1 case with a free Cu atom or opposed spins, withheld by a rule made after this check showed that such values can be far off.", "check_of_the_search": "Of 139 random reactions that were searched again, with 2.5 times the effort and other random starts, 0 of 263 species and 2 of 32 saddles came out over 4 kJ/mol lower. The largest fall in a barrier was 41 kJ/mol (13%). The reaction enthalpies moved by a mean of 0.1 kJ/mol (0.04%). That leaves out 1 whose repeat hadn't ended.", "products_less_reactants": {"enthalpy_at_298_K_kJ_per_mol": {"ωB97M-V": 307.6, "PBE0-D3(BJ)": 321.4, "r²SCAN-D4": 331.1, "ωB97M(2)": 325.4, "CCSD(T)": 319.7}, "agreement": "The 5 values agree on its sign. They span 24 kJ/mol, or 8% of ωB97M-V's.", "its_parts_kJ_per_mol": {"ωB97M-V electronic energy": 324.6, "spin–orbit shift": -15.3, "PBE0-D3(BJ) zero-point energy": -2.8, "heating to 298 K": 1.0}, "PBE0-D3(BJ)_entropy_at_298_K_J_per_mol_K": 137, "ωB97M-V_Gibbs_energy_at_1_bar_kJ_per_mol": {"298 K": 267, "500 K": 237, "700 K": 208}, "D3(BJ)_dispersion's_part_of_PBE0's_value_kJ_per_mol": 8.2}, "the_broken_bond_in_PBE0-D3(BJ)": {"ligand": "Br", "distances_Å": {"Mo–Br": 2.381}, "bond_order": 1.0, "relaxed_force_constant_N_per_m": 226, "ligand's_intrinsic_charge_e": -0.3, "ligand's_Bader_charge_e": -0.46, "electronic_energy_to_part_the_unrelaxed_fragments_kJ_per_mol": 340, "their_relaxation_afterwards_kJ_per_mol": {"the rest": -2, "the ligand": 0}}, "ceilings_on_the_rate": {"method": "A rough ceiling, as no path was searched: the equilibrium constant, times the rate at which the two products would rejoin if every collision of hard spheres 5 Å across did so, and at most kT/h. A barrier to rejoining, a change of spin or the need to line up makes the real rate lower, perhaps by powers of ten. It's the forward rate alone, in the high-pressure limit, so a small molecule at a reactor's pressure can be far slower, and a surface far faster. The rates aren't checked against measurements, and an error of 10 kJ/mol changes one 8-fold at 300 °C. The methods share their entropies, whose error can be tenfold too, and isn't in the spread.", "200 °C": {"log10_of_the_rate_per_s": {"ωB97M-V": -16.9, "PBE0-D3(BJ)": -18.5, "r²SCAN-D4": -19.5, "ωB97M(2)": -18.9, "CCSD(T)": -18.3}, "spread_across_methods_in_powers_of_ten": 2.6, "in_ωB97M-V": {"set_by": "the products' parting", "ΔH_kJ_per_mol": 307, "log10_of_the_prefactor_of_exp(−ΔH/RT)_per_s": 16.9}}, "300 °C": {"log10_of_the_rate_per_s": {"ωB97M-V": -11.0, "PBE0-D3(BJ)": -12.3, "r²SCAN-D4": -13.1, "ωB97M(2)": -12.6, "CCSD(T)": -12.1}, "spread_across_methods_in_powers_of_ten": 2.1, "in_ωB97M-V": {"set_by": "the products' parting", "ΔH_kJ_per_mol": 307, "log10_of_the_prefactor_of_exp(−ΔH/RT)_per_s": 16.9}}, "400 °C": {"log10_of_the_rate_per_s": {"ωB97M-V": -6.8, "PBE0-D3(BJ)": -7.9, "r²SCAN-D4": -8.7, "ωB97M(2)": -8.2, "CCSD(T)": -7.8}, "spread_across_methods_in_powers_of_ten": 1.8, "in_ωB97M-V": {"set_by": "the products' parting", "ΔH_kJ_per_mol": 306, "log10_of_the_prefactor_of_exp(−ΔH/RT)_per_s": 16.9}}}, "species": [{"species": "MoBr3", "name": "molybdenum tribromide", "formula": "Br3Mo", "spin": "quartet", "⟨S²⟩_in_ωB97M-V": 3.771, "spins_tried": ["doublet", "quartet"], "electronic_energies_of_other_low_spins_over_this_one_kJ_per_mol": {"broken-symmetry doublet (a mixture of spins, with ⟨S²⟩ = 1.72 in ωB97M-V)": {"ωB97M-V": 63.8, "PBE0-D3(BJ)": 64.5, "r²SCAN-D4": 52.8, "ωB97M(2)": 66.6}}, "starts_relaxed": {"by the learned potential": 22, "by DFT, until clearly higher": 10}, "in_PBE0-D3(BJ)": {"bonds_to_the_centre": [{"ligand": "Br", "count": 3, "distances_Å": {"Mo–Br": 2.381}, "bond_order": 1.0, "relaxed_force_constant_N_per_m": 226, "ligand's_intrinsic_charge_e": -0.3}], "angles_degrees": {"Br–Mo–Br": [120]}, "centre's_charge_e": {"intrinsic": 0.9, "Bader": 1.39}, "centre's_intrinsic_spin_population": 2.98, "dipole_moment_D": 0.0, "highest_filled_level_eV": -7.13, "orbital_gap_eV": 3.49, "zero_point_energy_kJ_per_mol": 6.4, "entropy_at_298_K_J_per_mol_K": 373, "strongest_harmonic_infrared_bands_[cm⁻¹,km/mol]": [[332, 117]], "atoms_Å": "Mo 0.000 0.000 0.000; Br 1.143 -1.395 -1.555; Br 0.035 2.365 -0.273; Br -1.179 -0.969 1.827"}}, {"species": "MoBr2", "name": "molybdenum dibromide", "formula": "Br2Mo", "spin": "quintet", "⟨S²⟩_in_ωB97M-V": 6.02, "spins_tried": ["singlet", "triplet", "quintet"], "starts_relaxed": {"by the learned potential": 26, "by DFT, until clearly higher": 9}, "in_PBE0-D3(BJ)": {"bonds_to_the_centre": [{"ligand": "Br", "count": 2, "distances_Å": {"Mo–Br": 2.406}, "bond_order": 0.97, "relaxed_force_constant_N_per_m": 206, "ligand's_intrinsic_charge_e": -0.38}], "angles_degrees": {"Br–Mo–Br": [130]}, "centre's_charge_e": {"intrinsic": 0.76, "Bader": 1.05}, "centre's_intrinsic_spin_population": 3.97, "dipole_moment_D": 2.49, "highest_filled_level_eV": -6.63, "orbital_gap_eV": 2.98, "zero_point_energy_kJ_per_mol": 3.7, "entropy_at_298_K_J_per_mol_K": 335, "strongest_harmonic_infrared_bands_[cm⁻¹,km/mol]": [[248, 10], [314, 64]], "atoms_Å": "Mo 0.000 0.000 0.000; Br 2.311 0.618 0.259; Br -1.740 1.059 -1.281"}}, {"species": "Br", "name": "bromine atom", "formula": "Br", "smiles": "[Br]", "spin": "doublet", "⟨S²⟩_in_ωB97M-V": 0.752}], "run_times": ["search over shapes, conformers and spins, with the learned potential OrbMol-v2, 2 runs (3 to 4 atoms): 12 to 23 s each on 4 vCPUs (AMD EPYC).", "PBE0-D3(BJ) relaxations and vibrations, in the DFT code, 3 runs (1 to 4 atoms): 7 to 5,117 s each on 4 vCPUs (AMD EPYC, Intel Xeon).", "single points in four functionals, with PBE0's charges and bond orders, in the DFT code, 4 runs (1 to 4 atoms): 12 to 461 s each on 4 vCPUs (AMD EPYC, Intel Xeon).", "PBE0 single points without and with spin–orbit coupling, in the DFT code, 3 runs (2 to 4 atoms): 3 to 72 s each on 4 vCPUs (AMD EPYC).", "CCSD(T) in a triple-zeta basis, and MP2 in a quadruple-zeta one, in the DFT code (4 atoms): 229 s on 16 vCPUs (AMD EPYC).", "CCSD(T) in a triple-zeta basis, and MP2 in a quadruple-zeta one, in the DFT code (3 atoms): 82 s on 8 vCPUs (AMD EPYC).", "CCSD(T) in a triple-zeta basis, and MP2 in a quadruple-zeta one, in the DFT code (1 atoms): 4 s on 4 vCPUs (AMD EPYC).", "PBE0-D3(BJ) single points of the two unrelaxed fragments, in the DFT code (3 atoms): 17 s on 4 vCPUs (AMD EPYC)."]}